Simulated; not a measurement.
{"formula": "Gd2AgHg", "space_group": "Fm-3m", "property": "Mössbauer parameters", "of": {"nucleus": "155Gd"}, "method": {"name": "r²SCAN", "program": "dft", "known_error": "In our tests its isomer shifts missed 17 measured ones by 0.02 mm/s on average, of a range of 0.7."}, "notes": ["The parameters are for atoms at rest. Velocities are for the γ ray of 86.5 keV. The coupling is eQVzz, for the ground level's tabulated quadrupole moment Q of +1270 mb (Stone, IAEA, INDC(NDS)-0833, 2021).", "The isomer shift is against a source in SmPd₃, from the density at the nucleus by a straight line that is fitted to the measured shifts of 17 sites. Thirteen of those sites are in closely related silicides, and none is in an oxide. In our tests on three metals, Vzz was 0.4 to 1.6 times the measured one.", "Spin–orbit coupling is left out, which can move the gradients at and beside Gd and Hg. In our tests it moved some heavy elements' by next to nothing, and Bi's in Bi₂Se₃ by over half.", "The gradients are those of the magnetic state, whose order, uneven filling of the orbitals or slight distortion can give a site a gradient or an asymmetry that the structure's symmetry forbids.", "The remaining notes are on the crystal's structure and ground state.", "r²SCAN can choose the wrong magnetic order in a metal."], "caution": "Some of these results are doubtful; see the notes after them.", "values": {"sites": {"Gd": {"isomer_shift_mm_per_s": 0.26, "quadrupole_coupling_mm_per_s": 0.14}}}, "structure": {"cell": {"a": 7.399}, "sites": [["Gd", "8c", 0.25, 0.25, 0.25], ["Ag", "4a", 0, 0, 0], ["Hg", "4b", 0.5, 0.5, 0.5]], "relaxed_in": "r²SCAN", "starting_structure": "a calculated one from the Materials Project"}, "ground_state": {"method": "r²SCAN", "program": "dft", "energy_above_hull_meV_per_atom": 12, "magnetic_order": "antiferromagnetic"}, "notes_on_the_results": {"notes": ["At Gd, a coarser mesh of k-points changes the quadrupole coupling by 0.04 mm/s.", "So its gradient, in 10²¹ V/m², isn't given as a value: Vzz = +0.32 along ⟨100⟩ and η = 0.", "No hyperfine field is given, since in our tests at Eu and Gd its contact part was 3 to 8 times the whole measured field.", "The structure's symmetry would allow no gradient at Gd, but the magnetic order, or a distortion too slight to be shown, breaks that symmetry.", "The remaining notes are on the crystal's structure and ground state.", "In its magnetic order, a distortion strains the crystal by up to 0.7%, which is averaged out in the structure that is given."]}, "run_times": {"this_property": ["r²SCAN single point with electric field gradients, 2 runs (8 atoms, spin-polarised): 16 s (864 k-points) and 65 s (1,936 k-points) on 16 vCPUs."]}}